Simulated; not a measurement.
{"formula": "Tl5Se2I", "space_group": "I4/mcm", "property": "orbital make-up of the electronic states", "method": {"name": "r²SCAN+rVV10, with Löwdin's projections of the states", "program": "our DFT code", "known_error": "In our tests on 61 crystals, our DFT code and VASP agreed within 0.05 eV on a centre and 1 point on a share nine times in ten, but another choice of orbitals often changes a share by 10 to 60% of itself, and typically moves a centre by 0.1 eV, or by 0.3 for an early metal's d and 0.7 for a metal's p."}, "notes": ["Our DFT code projects the states on free atoms' orbitals, made orthogonal by Löwdin's method, and our own script averages over energy, so counts and shares are approximate.", "A shell's centre is the mean energy of the middle 80% of its filled states, over all its element's atoms, and its marks are the means around their 10% and 90% points. Its count includes its share of the bonds, so a formally empty shell has one too.", "Energies are from the valence-band top, and states are counted down to −17 eV. A shell may have gaps between its marks, so its centre is a mean and needn't be a level. Weight in a distant band can pull a mark far out, and the centre too.", "The shares of the highest filled and the lowest empty state are means over any states that are degenerate with them. Those within 0.3 eV can differ, since a flatter band nearby can outweigh that state.", "The rest of the states lies in shells that aren't named, such as most elements' outer s, or in no orbital, as between the atoms.", "These states are calculated without spin–orbit coupling, which would split I 5p, Se 4p and Tl 6p.", "The remaining notes are on the crystal's structure and ground state.", "Without spin–orbit coupling, a narrow gap in r²SCAN+rVV10 of a compound of Sb, Te, Hg or Tl can be too wide as well as too narrow.", "With spin–orbit coupling a gap in r²SCAN+rVV10 is usually too narrow, so it needn't be nearer the real one than the gap without."], "structure": {"cell": {"a": 8.671, "c": 13.521}, "sites": [["Tl", "4c", 0, 0, 0], ["Tl", "16l", 0.1436, 0.6436, 0.1399], ["Se", "8h", 0.3385, 0.8385, 0], ["I", "4a", 0, 0, 0.25]], "relaxed_in": "r²SCAN+rVV10", "starting_structure": "a calculated one from the Materials Project"}, "values": {"filled_shells": {"Tl 6s": {"electrons_per_atom": 1.8, "centre_eV": -5.0, "lower_mark_eV": -6.7, "upper_mark_eV": -1.3}, "Tl 6p": {"electrons_per_atom": 1.1, "centre_eV": null, "lower_mark_eV": null, "upper_mark_eV": -1.1}, "Se 4p": {"electrons_per_atom": 4.5, "centre_eV": -2.03, "lower_mark_eV": -5.4, "upper_mark_eV": -0.8}, "I 5p": {"electrons_per_atom": 5.1, "centre_eV": -2.81, "lower_mark_eV": -4.9, "upper_mark_eV": -1.5}}, "shares_within_0.3_eV_of_the_valence_band_top_percent": {"Se 4p": 49, "Tl 6s": 31, "Tl 6p": 13, "I 5p": 6, "the rest": 2}, "shares_within_0.3_eV_of_the_conduction_band_bottom_percent": {"Tl 6p": 73, "Tl 6s": 5, "Se 4p": 5, "I 5p": 2, "the rest": 15}, "shares_of_the_highest_filled_state_percent": {"Se 4p": 63, "Tl 6s": 29, "Tl 6p": 8}, "shares_of_the_lowest_empty_state_percent": {"Tl 6p": 82, "the rest": 18}}, "ground_state": {"method": "r²SCAN+rVV10", "program": "our DFT code", "energy_above_hull_meV_per_atom": 0, "magnetic_order": "none"}, "notes_on_the_results": {"notes": ["Part of Tl 6p lies far down, among the s bands, which pull its lower mark down to −12.5 eV, and can pull its centre too, which comes out at −4.24 eV, so neither is given as a value."]}, "run_times": {"this_property": ["Our DFT code, r²SCAN+rVV10 single point with density of states (16 atoms, 5×5×5 k-mesh, 8×8×8 k-mesh for the density of states): 34 s on 16 vCPUs (AMD EPYC)."]}}